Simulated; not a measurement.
{"formula": "BiAlO3", "space_group": "Pmc2_1", "property": "electronic permittivity and Born charges", "method": {"name": "HSE06 perturbation theory, with the ions held, on the structure from r²SCAN", "program": "dft", "known_error": "In our tests of HSE06 on 19 crystals without moments, the electronic permittivity was typically 2% from the measured one, and at worst 35% too low."}, "notes": ["The indices and the reflectance, at normal incidence, hold well below the gap and above the vibrations, and the polarisability is by Clausius and Mossotti's relation. A single permittivity is a mean over directions, and the single index and the reflectance follow from the mean electronic permittivity. The principal indices are listed lowest first, and the birefringence is their spread.", "Tensors have x along a and y in the plane of a and b, and a Born tensor is that of the atom at its site's listed position, with a row for each direction of the field. An element's sites are numbered in the structure's order.", "The structure's stability wasn't tested in HSE06.", "The values leave out spin–orbit coupling.", "The remaining notes are on the crystal's structure and ground state.", "With spin–orbit coupling a gap in r²SCAN is usually too narrow, so it needn't be nearer the real one than the gap without."], "caution": "The crystal's structure or ground state is in some doubt; see the notes after the results.", "structure": {"cell": {"a": 3.637, "b": 5.593, "c": 5.75}, "sites": [["Bi", "2a", 0, 0.1952, 0], ["Al", "2b", 0.5, 0.2953, 0.4372], ["O", "2a", 0, 0.2381, 0.3819], ["O", "2b", 0.5, 0.0222, 0.6247], ["O", "2b", 0.5, 0.4635, 0.144]], "relaxed_in": "r²SCAN", "starting_structure": "a calculated one from the Alexandria database"}, "values": {"electronic_permittivity": 4.87, "refractive_index": 2.21, "principal_refractive_indices": [2.139, 2.158, 2.321], "birefringence": 0.182, "reflectance_below_the_gap": 0.142, "electronic_polarisability_Å3_per_formula_unit": 7.87, "electronic_permittivity_tensor": [[5.39, 0, 0], [0, 4.66, 0], [0, 0, 4.57]], "born_charges_e": [{"site": "Bi", "mean": 4.58, "tensor": [[5.66, 0, 0], [0, 4.11, 0.43], [0, 0.57, 3.99]]}, {"site": "Al", "mean": 3.05, "tensor": [[2.85, 0, 0], [0, 3.27, 0.25], [0, 0, 3.01]]}, {"site": "O1", "mean": -2.43, "tensor": [[-2.39, 0, 0], [0, -2.25, 0.03], [0, 0.28, -2.65]]}, {"site": "O2", "mean": -2.65, "tensor": [[-3.47, 0, 0], [0, -2.3, -0.17], [0, -0.05, -2.18]]}, {"site": "O3", "mean": -2.56, "tensor": [[-2.65, 0, 0], [0, -2.84, -0.02], [0, 0.14, -2.18]]}]}, "ground_state": {"method": "r²SCAN", "program": "dft", "energy_above_hull_meV_per_atom": 59, "magnetic_order": "none"}, "notes_on_the_results": {"notes": ["The remaining notes are on the crystal's structure and ground state.", "Another structure of this formula, one built by analogy with a form of BiGaO₃, in space group Pcca, lies 13 meV per atom below the crystal.", "Another structure of this formula, a measured one (COD 4002369) in space group R3c, lies 6 meV per atom below the crystal.", "Without spin–orbit coupling, a wide gap in r²SCAN of an oxide of Bi is typically within about 10% of the measured edge of absorption."]}, "run_times": {"this_property": ["HSE06 single point (10 atoms, 24 k-points): 10 s on 16 vCPUs (Intel Xeon).", "HSE06 DFPT permittivity and Born charges with their ground state (10 atoms, 24 k-points, further k-points of its own for the field's response): 16 s on 16 vCPUs (AMD EPYC).", "Together these used 6.9 vCPU-minutes."]}}